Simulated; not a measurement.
{"formula": "YSbSe3", "space_group": "P2_1/m", "property": "Seebeck coefficient against doping and temperature", "of": {"carriers": "electrons"}, "method": {"name": "Boltzmann equation at a constant relaxation time, on HSE06's bands with spin–orbit coupling, as our own script fitted them to its levels and r²SCAN's", "program": "The DFT code and BoltzTraP2 26.3.1", "known_error": "In our only tests with gaps over 1 eV in r²SCAN, on three oxides and TiCoSb, whose gaps reach 2.2 eV, it fell short of all 14 measured coefficients, typically by a third. Our checks add no k-points between the lines that a note describes, so a value can occasionally be off by several times what they show, above all where many bands cross near an edge, as in a supercell."}, "notes": ["Each mass is that of one parabolic band with as many electrons and the same conductivity or Seebeck coefficient.", "While one sign of carrier conducts, the coefficient depends on how the relaxation time changes with energy, and not on its length. The second set of values has scattering in proportion to the density of states, which in doped crystals missed measurements by more, nearly always falling short, and sometimes had the wrong sign.", "The highest power factor is sought among the dopings of 10¹⁷ to 10²¹ per cm³ that give the coefficient the carriers' own sign, and leave the Fermi level within 0.5 eV of the gap.", "Doping only moves the Fermi level in the static crystal's bands, which is crude at 10²¹ per cm³. Phonon drag and polarons are left out, and whether the crystal can be so doped or so heated isn't calculated.", "The remaining notes are on the crystal's structure and ground state.", "Without spin–orbit coupling, a narrow gap in r²SCAN+rVV10 of a compound of Sb, Te, Hg or Tl can be too wide as well as too narrow."], "caution": "Some of these results are doubtful; see the notes after them.", "values": {"net_doping_per_cm3": [1e+18, 1e+19, 1e+20, 1e+21], "seebeck_coefficient_microvolt_per_K": {"300 K": [-480, -284, -104, -21], "600 K": [-553, -355, -163, -41], "900 K": [-594, -397, -203, -62]}, "seebeck_coefficient_with_scattering_by_density_of_states_microvolt_per_K": {"300 K": [-444, -250, -90, 13], "600 K": [-528, -330, -143, 9], "900 K": [-567, -370, -176, -2]}, "seebeck_coefficient_by_axis_microvolt_per_K": {"best conducting": {"300 K": [-483, -287, -107, -22], "600 K": [-558, -360, -167, -46], "900 K": [-600, -403, -208, -68]}, "second": {"300 K": [-476, -279, -98, -12], "600 K": [-545, -347, -153, -20], "900 K": [-580, -384, -189, -34]}, "third": {"300 K": [-433, -234, null, null], "600 K": [null, null, null, null], "900 K": [null, null, null, null]}}, "conductivity_over_relaxation_time_1e18_per_ohm_m_s": {"300 K": [0.052, 0.52, 5.0, 35], "600 K": [0.049, 0.49, 4.7, 35], "900 K": [0.046, 0.46, 4.5, 34]}, "conductivity_over_relaxation_time_by_axis_1e18_per_ohm_m_s": {"best conducting": {"300 K": [0.11, 1.1, 11, 84], "600 K": [0.1, 1.0, 10, 83], "900 K": [0.1, 1.0, 9.9, 81]}, "second": {"300 K": [0.045, 0.45, 4.1, 21], "600 K": [0.04, 0.4, 3.7, 20], "900 K": [0.036, 0.36, 3.4, 19]}, "third": {"300 K": [0.0035, 0.033, null, null], "600 K": [null, null, null, null], "900 K": [null, null, null, null]}}, "undoped_seebeck_coefficient_microvolt_per_K": {"600 K": -179, "900 K": -161}, "undoped_seebeck_coefficient_with_scattering_by_density_of_states_microvolt_per_K": {"600 K": -200, "900 K": -234}, "undoped_seebeck_coefficient_by_axis_microvolt_per_K": {"best conducting": {"600 K": -743, "900 K": -486}, "second": {"600 K": 185, "900 K": 92}, "third": {"600 K": 1071, "900 K": 767}}, "undoped_conductivity_over_relaxation_time_1e18_per_ohm_m_s": {"600 K": 2.6e-05, "900 K": 0.0026}, "undoped_conductivity_over_relaxation_time_by_axis_1e18_per_ohm_m_s": {"best conducting": {"600 K": 3.9e-05, "900 K": 0.0043}, "second": {"600 K": 2.8e-05, "900 K": 0.0026}, "third": {"600 K": 9.6e-06, "900 K": 0.00079}}, "undoped_carriers_of_each_sign_per_cm3": {"600 K": 300000000000000.0, "900 K": 3.3e+16}, "fermi_level_above_the_conduction_band_bottom_eV": {"300 K": [-0.08, -0.02, 0.08, 0.45], "600 K": [-0.21, -0.09, 0.05, 0.43], "900 K": [-0.37, -0.18, 0.02, 0.41]}, "conductivity_mass_in_electron_masses": {"300 K": [0.54, 0.54, 0.57, 0.79], "600 K": [0.57, 0.58, 0.6, 0.81], "900 K": [0.61, 0.61, 0.63, 0.84]}, "seebeck_mass_in_electron_masses": {"300 K": [0.9, 0.9, 0.81, 0.69], "600 K": [0.79, 0.79, 0.74, 0.69], "900 K": [0.73, 0.73, 0.71, 0.7]}, "highest_power_factor_over_relaxation_time_1e10_W_per_m_K2_s": {"300 K": 6.1, "600 K": 12, "900 K": 19}, "doping_at_that_power_factor_per_cm3": {"300 K": 5e+19, "600 K": 1e+20, "900 K": 2e+20}, "seebeck_coefficient_at_that_power_factor_microvolt_per_K": {"300 K": -157, "600 K": -166, "900 K": -163}, "gap_of_these_bands_eV": 1.27}, "structure": {"cell": {"a": 7.237, "b": 4.044, "c": 9.69, "beta": 90.37}, "sites": [["Y", "2e", 0.0745, 0.25, 0.1839], ["Sb", "2e", 0.4128, 0.25, 0.7979], ["Se", "2e", 0.1, 0.25, 0.6569], ["Se", "2e", 0.4211, 0.25, 0.3424], ["Se", "2e", 0.7718, 0.25, 0.9921]], "relaxed_in": "r²SCAN+rVV10", "starting_structure": "a calculated one from the Alexandria database"}, "ground_state": {"method": "r²SCAN+rVV10", "program": "dft", "energy_above_hull_meV_per_atom": 30, "magnetic_order": "none"}, "notes_on_the_results": {"notes": ["The bands are r²SCAN's, corrected by a fit to HSE06's own levels at 38 k-points. Near the edges the fit misses a point that is left out of it by about 2 meV, on average.", "The bands have a gap of 1.27 eV, against a gap of 1.02 eV in r²SCAN with spin–orbit coupling.", "Within 0.3 eV of their bottom, the conduction bands have minima at the zone-boundary point k = (0, 0, 0.5) (one valley). Here k is in the reciprocal axes of the conventional cell. Valleys with a barrier of under 15 meV between them count as one. Where two bands cross, the interpolation can make the crossing look like a valley.", "The sums count the calculated bands' states within 1.2 eV of the band edges, with BoltzTraP2's limit on the Fermi function's argument (fd._FD_XMAX) set to 60. For the second set, our script finds the mean squared velocity at each energy in bins of 0.005 meV, on up to eight randomly shifted k-meshes.", "BoltzTraP2 interpolated the bands from 1,203 k-points that symmetry leaves distinct, and misses further points near the edges by about 1 meV. The crystal's lattice planes lie up to 9.7 Å apart, so each k-point near a band edge was put on a line of 16 across the zone, at right angles to those planes. As a check, the sums were repeated with lines of half as many, and with a Fourier series that is smoother from one line to the next, each time with other random shifts. That changes the given tables of Seebeck coefficients and conductivities by 2% or less, with a coefficient's size taken as at least 86 μV/K and at most 500. The values along an axis are null wherever it conducts under 2% as well as the best, since the fit's errors of a few meV can exceed the bands' own dispersion along it.", "The undoped values hang on the gap, and the coefficient above all on the assumption that electrons and holes have the same relaxation time. At 600 and 900 K they hold only for a perfect crystal, since a real one's defects can outnumber so few carriers. At 300 K so few carriers cross the gap that they aren't given.", "The values without an axis are for grains of all orientations side by side. In so low a symmetry the axes are the conductivity's principal ones, which are found anew at each doping and temperature. It can conduct under 5% as well along the third as it does at best, so the coefficient there is of little use, and a few carriers of the other sign can set it."]}, "run_times": {"this_property": ["r²SCAN single point, 2 runs (10 atoms): 13 s (36 k-points) and 20 s (140 k-points) on 4 vCPUs (AMD EPYC).", "r²SCAN single point with band energies (10 atoms, 36 k-points, bands at 86 k-points): 12 s on 16 vCPUs (AMD EPYC).", "r²SCAN single point with band energies, 2 runs (10 atoms, 36 k-points): 12 s (bands at 22 k-points) and 22 s (bands at 29 k-points) on 4 vCPUs (AMD EPYC).", "r²SCAN+SOC single point with band energies, 7 runs (10 atoms, 36 k-points): from 15 s (bands at 8 k-points) to 27 s (bands at 71 k-points) on 16 vCPUs (AMD EPYC), summing to 2.7 min.", "Gaussian-process model of a hybrid's correction to the bands, 3 runs: 1 to 2 s each on 4 vCPUs (Intel Xeon), summing to 5 s.", "HSE06+SOC single point with band energies, 3 runs (10 atoms, 18 k-points, light settings): from 77 s to 3.5 min (both of those: bands at 9 k-points) on 16 vCPUs, summing to 6.3 min.", "r²SCAN+SOC single point with band energies, 9 runs (10 atoms, 36 k-points): from 59 s (bands at 97 k-points) to 2.3 min (bands at 96 k-points) on 16 vCPUs (Intel Xeon), summing to 12 min.", "BoltzTraP2, band interpolation and Boltzmann transport, 3 runs (10 atoms, 6 bands): from 10 s (612 irreducible k-points) to 16 s (1,203 irreducible k-points) on 4 vCPUs (AMD EPYC), summing to 41 s.", "BoltzTraP2, band interpolation and search for valleys (10 atoms, 6 bands, 337 irreducible k-points): 3 s on 4 vCPUs (AMD EPYC).", "Together these used 5.8 vCPU-hours."]}}